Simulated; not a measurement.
{"material": "amorphous Si₃N₄", "defect": "Os in place of Si", "method": "These results are calculated by density functional theory, in the hybrid HSE06 unless a key names another functional. The film is modelled by 6 periodic cells, with no surface, which were chosen from 32 for a low energy, a wide gap and few dangling bonds. First learned NEP potentials quenched them from the melt at about 20 K/ps and a chosen density, with springs against gas molecules, and the learned PET-MAD-S 1.6 annealed those. r²SCAN then aged each by keeping whichever of over 100 local disturbances lowered it, and r²SCAN+rVV10 relaxed it to zero stress. Plain r²SCAN then relaxed its atoms once more. Each site is a random Si atom of a cell. The film only relaxes about the defect, and isn't melted or annealed with it, so an impurity that was there during growth may be bonded otherwise. Our plane-wave PAW DFT code relaxed each charge at fixed volume and spin, first in r²SCAN (500 eV) from distorted starts and from the neighbouring charges' structures, and then in HSE06 (450 eV) from the best of those, at Γ. Spin–orbit coupling and zero-point motion are left out. Charged cells have Kumagai and Oba's correction, and vertical levels that of Gake et al., both in our own code, with the film's dielectric constants from perturbation theory in r²SCAN, at Γ in one to three of its cells.", "known_error": "In our tests, mostly on vacancies, H and main-group guests in oxides and nitrides, a site's thermodynamic level in HSE06 moved by 0.05 eV in VASP at the same structures (root mean square), by 0.2 in a cell four times as large, and by 0.2 with 60% more starts, which moved a mean of six sites by 0.1. Most hardly moved, and a few by 1 eV or more. Those starts moved HSE06's vertical levels by 0.4 eV, and formation energies in both HSE06 and r²SCAN by 0.2, apart from two sites in Si₃N₄. Where we compared them, HSE06's gaps of such cells lay from about 1.5 eV under measured ones (SiO₂ and AlN) to about 1 over (Nb₂O₅), so whether a level near an edge is in a real film's gap isn't settled.", "check_against_measurements": "We found no measured level of an identified defect in an amorphous nitride. In HSE06, eleven vertical levels in amorphous oxides were 0.9 eV from measured absorption, photoemission and detrapping energies (root mean square), which misses our bar of 0.6, though an absorption also has the attraction that these leave out. The error in a change was 1.2 eV, against 2.1 for predicting none. HSE06's thermodynamic levels in two silicate glasses failed against redox potentials in melts: under 80% of pairs were in order, and changes were worse than predicting none. A melt compensates each charge and these cells don't, and the errors follow the defect's charge, by about 1 eV for each unit.", "definitions": "A level is the Fermi level at which two relaxed charges are equal in energy, whatever barrier lies between them. A vertical level keeps the atoms of its first charge, and has no attraction between electron and hole. Each method's edges are its own highest filled and lowest empty levels of the same cell with nothing added. They can be tail states, and they and the film's own traps can lie on the miscoordinated atoms that a fast quench leaves. U is the level at which a charge gains an electron less that at which it loses one. It is given only at sites where every carrier is on or beside the defect, and the spin on the Os changes in both steps with no bond between anions made or broken, so its mean needn't be the difference of the mean levels. A carrier counts as spread if under about half of it lies in a sphere of 15 atoms' volume. So small a cell can't hold a shallow, hydrogen-like state. A state with no unpaired electron is spin-restricted. Each method has its own state of each charge, which is the lowest that it found, except that one with a spread carrier has to be 0.7 eV lower to count, and one with a carrier trapped elsewhere 0.5 eV. Charges that weren't tried can be lower, as the film itself can trap further carriers. A bond is any contact within 0.45 Å of the covalent radii's sum that no third atom bridges at over 80°. Formation energies have the Fermi level at the method's own valence edge, and exchange atoms with hcp Os and Si. They leave out what the glass itself gained, where undoing the defect shows a gain. If the Os held all the change, its formal valence would be the charge plus 4. An atom's spin or share is that in its Voronoi cell.", "charges_tried": ["+2", "+1", "0", "−1", "−2"], "site": "5 of 6", "place_angstrom": [7.62, 5.35, 2.2], "bonds_of_the_Si_that_was_there_in_r2scan": "N at 1.71, N at 1.76, N at 1.76, N at 1.76 Å", "the_host_cells_atoms_by_number_of_bonds_in_r2scan": {"N": {"3": 62, "4": 2}, "Si": {"4": 46, "5": 2}}, "structure_before_relaxing_made_from_the_r2scan_host": {"lattice_angstrom": [[10.525, -0.231, 0.111], [-0.231, 10.888, -0.115], [0.111, -0.115, 10.634]], "positions_angstrom": {"N1": [6.14, 2.13, 5.63], "N2": [4.15, 8.65, 9.41], "N3": [0.0, 9.87, 6.11], "N4": [9.1, 1.1, 1.69], "N5": [2.66, 4.14, 2.03], "N6": [0.7, 3.73, 5.88], "N7": [0.6, 5.98, 2.21], "N8": [2.1, 9.37, 7.78], "N9": [10.3, 8.04, 4.06], "N10": [5.44, 8.87, 4.57], "N11": [0.12, 5.37, 7.87], "N12": [2.52, 6.54, 8.42], "N13": [10.25, 6.74, 10.46], "N14": [2.95, 8.1, 3.12], "N15": [2.86, 10.4, 5.28], "N16": [4.92, 2.4, 8.09], "N17": [0.61, 7.28, 6.35], "N18": [9.26, -0.08, 9.71], "N19": [9.66, 2.34, 9.97], "N20": [4.09, 3.38, 10.2], "N21": [3.01, 10.22, 1.38], "N22": [3.93, 6.18, 0.25], "N23": [1.98, 7.76, 0.43], "N24": [7.97, 9.68, 3.12], "N25": [8.22, 8.2, 5.68], "N26": [0.35, 0.19, 3.72], "N27": [6.12, 10.61, 1.55], "N28": [1.26, 1.12, 6.49], "N29": [5.15, 4.62, 6.05], "N30": [10.47, 2.83, 3.38], "N31": [7.03, 5.16, 3.85], "N32": [1.1, 1.26, 0.99], "N33": [8.49, 5.02, 9.68], "N34": [3.44, 2.35, 5.84], "N35": [2.41, 1.85, 3.49], "N36": [1.78, 5.57, 4.56], "N37": [8.13, 8.81, 0.47], "N38": [6.83, 9.54, 8.66], "N39": [6.42, 5.4, 0.99], "N40": [5.69, 7.95, 1.97], "N41": [5.95, 7.3, 7.39], "N42": [8.55, 3.98, 1.61], "N43": [3.24, 7.78, 5.89], "N44": [8.38, 3.35, 5.62], "N45": [6.32, 7.19, 10.03], "N46": [8.67, 6.76, 2.26], "N47": [4.72, 10.14, 7.23], "N48": [7.15, 2.58, 10.06], "N49": [4.84, 0.74, 3.73], "N50": [4.03, 1.66, 1.36], "N51": [7.44, 1.88, 3.26], "N52": [3.21, 0.65, 9.47], "N53": [7.64, 5.71, 6.67], "N54": [7.04, 10.66, 5.75], "N55": [5.97, 4.81, 8.76], "N56": [2.23, 3.36, 8.13], "N57": [9.67, 5.49, 4.77], "N58": [7.55, 1.21, 7.78], "N59": [4.93, 3.42, 3.47], "N60": [4.44, 6.27, 3.86], "N61": [1.66, 4.91, 10.36], "N62": [8.75, 7.65, 8.43], "N63": [0.15, 9.09, 1.59], "N64": [9.34, 1.27, 5.51], "Si65": [6.0, 5.54, 7.22], "Si66": [1.6, 10.38, 6.49], "Si67": [8.34, 9.19, 9.41], "Si68": [9.95, 9.41, 3.14], "Si69": [3.11, 4.68, 0.42], "Si70": [2.07, 8.8, 1.75], "Si71": [3.39, 1.04, 4.69], "Si72": [2.76, 0.76, 0.57], "Si73": [5.68, 3.25, 9.38], "Si74": [6.94, 5.61, 9.91], "Si75": [6.44, 10.62, 7.35], "Si76": [1.4, 4.75, 3.05], "Si77": [4.68, 0.23, 2.08], "Si78": [8.56, 3.54, 10.53], "Si79": [7.73, 0.42, 2.46], "Si80": [8.31, 1.43, 9.26], "Si81": [0.03, 0.45, 5.46], "Si82": [3.52, 10.02, 8.53], "Si83": [10.05, 1.04, 0.24], "Si84": [0.92, 6.4, 0.55], "Si85": [4.72, 7.88, 3.34], "Si86": [3.43, 2.38, 8.95], "Si87": [5.4, 6.75, 0.8], "Si88": [5.9, 2.08, 3.99], "Si89": [7.67, 7.37, 7.05], "Si90": [4.92, 2.91, 6.47], "Si91": [7.75, 1.63, 6.09], "Si92": [7.14, 9.31, 4.81], "Si93": [3.21, 7.25, 9.87], "Si94": [9.61, 6.15, 8.97], "Si95": [9.91, 2.84, 5.18], "Si96": [3.59, 2.8, 2.58], "Si97": [9.41, 7.81, 1.01], "Si98": [4.15, 9.3, 5.74], "Si99": [8.1, 4.95, 5.23], "Si100": [0.47, 5.53, 5.91], "Si101": [5.34, 4.91, 4.3], "Si102": [8.87, 2.61, 2.54], "Si103": [2.08, 7.7, 7.17], "Si104": [0.91, 1.52, 2.78], "Si105": [9.96, 6.51, 3.39], "Si106": [2.89, 6.87, 4.43], "Si107": [6.92, 9.07, 1.65], "Si108": [1.61, 4.97, 8.63], "Si109": [10.02, 8.13, 5.72], "Si110": [5.72, 8.21, 8.82], "Si111": [1.89, 2.71, 6.55], "Os112": [7.62, 5.35, 2.2]}}, "gap_in_hse06_ev": 4.1, "gap_in_r2scan_ev": 3.12, "levels": [{"charges": "+2/+1", "above_valence_edge_in_hse06_ev": -0.1, "below_conduction_edge_in_hse06_ev": 4.21, "above_valence_edge_in_r2scan_ev": -0.44, "notes_on_hse06": ["Here it lies below the valence edge, so charge +2 is at best metastable."]}, {"charges": "+1/0", "above_valence_edge_in_hse06_ev": 1.02, "below_conduction_edge_in_hse06_ev": 3.08, "above_valence_edge_in_r2scan_ev": 0.55}, {"charges": "0/−1", "above_valence_edge_in_hse06_ev": 2.48, "below_conduction_edge_in_hse06_ev": 1.63, "above_valence_edge_in_r2scan_ev": 1.85}, {"charges": "−1/−2", "above_valence_edge_in_hse06_ev": 2.34, "below_conduction_edge_in_hse06_ev": 1.76, "above_valence_edge_in_r2scan_ev": 1.66}, {"charges": "0/−2", "above_valence_edge_in_hse06_ev": 2.41, "below_conduction_edge_in_hse06_ev": 1.7, "above_valence_edge_in_r2scan_ev": 1.76}], "vertical_levels": [{"from_charge": "+2", "to_charge": "+1", "above_valence_edge_in_hse06_ev": 0.51, "below_conduction_edge_in_hse06_ev": 3.59}, {"from_charge": "+1", "to_charge": "0", "above_valence_edge_in_hse06_ev": 1.65, "below_conduction_edge_in_hse06_ev": 2.46}, {"from_charge": "0", "to_charge": "+1", "above_valence_edge_in_hse06_ev": 0.43, "below_conduction_edge_in_hse06_ev": 3.68}, {"from_charge": "0", "to_charge": "−1", "above_valence_edge_in_hse06_ev": 3.28, "below_conduction_edge_in_hse06_ev": 0.82}, {"from_charge": "−1", "to_charge": "0", "above_valence_edge_in_hse06_ev": 1.63, "below_conduction_edge_in_hse06_ev": 2.47}, {"from_charge": "−1", "to_charge": "−2", "above_valence_edge_in_hse06_ev": 4.26, "below_conduction_edge_in_hse06_ev": -0.15, "notes_on_hse06": ["Here it lies within the conduction band."]}, {"from_charge": "−2", "to_charge": "−1", "above_valence_edge_in_hse06_ev": 1.37, "below_conduction_edge_in_hse06_ev": 2.73}], "u_by_charge_in_hse06_ev": {"+1": 1.13, "0": 1.45, "−1": -0.14}, "states_in_hse06": [{"charge": "+2", "unpaired_electrons": 2, "carriers": "on or beside the defect", "formation_energy_in_r2scan_ev": 6.57, "correction_included_in_hse06_ev": 1.21, "bonds_of_the_added_Os": "N at 1.83, N at 1.84, N at 1.85, N at 1.89 Å", "atoms_with_most_spin": [{"atom": "Os112", "spin": 1.02}, {"atom": "N31", "spin": 0.23, "from_the_added_atom_angstrom": 1.8, "bonds": "Si at 1.81, Si at 1.82, Os at 1.85 Å"}, {"atom": "N39", "spin": 0.19, "from_the_added_atom_angstrom": 1.8, "bonds": "Si at 1.76, Si at 1.84, Os at 1.84 Å"}, {"atom": "N42", "spin": 0.17, "from_the_added_atom_angstrom": 1.9, "bonds": "Si at 1.71, Si at 1.78, Os at 1.89 Å"}], "other_minima": [{"uncorrected_energy_over_this_in_hse06_ev": 0.18, "unpaired_electrons": 0}], "unpaired_electrons_tried_in_either_method": [0, 2], "starts": {"HSE06": 2, "r²SCAN": 17}, "largest_force_ev_per_angstrom": 0.021, "relaxed_positions_of_atoms_that_moved_over_0.15_angstrom": {"N31": [6.95, 5.18, 3.98], "Si97": [9.51, 7.93, 0.95], "Si101": [5.2, 4.88, 4.37]}}, {"charge": "+1", "unpaired_electrons": 1, "carriers": "on or beside the defect", "lowest_of_the_charges_tried_at_fermi_levels": "below 1.02 eV", "formation_energy_in_r2scan_ev": 6.13, "correction_included_in_hse06_ev": 0.4, "bonds_of_the_added_Os": "N at 1.83, N at 1.87, N at 1.91, N at 1.93 Å", "atoms_with_most_spin": [{"atom": "Os112", "spin": 0.57}, {"atom": "N46", "spin": 0.11, "from_the_added_atom_angstrom": 1.8, "bonds": "Si at 1.79, Os at 1.83, Si at 1.83 Å"}], "other_minima": [{"uncorrected_energy_over_this_in_hse06_ev": 0.62, "unpaired_electrons": 3}], "unpaired_electrons_tried_in_either_method": [1, 3], "starts": {"HSE06": 2, "r²SCAN": 18}, "largest_force_ev_per_angstrom": 0.012, "relaxed_positions_of_atoms_that_moved_over_0.15_angstrom": {"N31": [6.92, 5.2, 4.04], "N46": [8.77, 6.89, 2.3], "Si101": [5.21, 4.89, 4.38], "Os112": [7.68, 5.43, 2.36]}}, {"charge": "0", "unpaired_electrons": 0, "carriers": "on or beside the defect", "lowest_of_the_charges_tried_at_fermi_levels": "above 1.02 eV and below 2.41 eV", "formation_energy_in_r2scan_ev": 6.68, "bonds_of_the_added_Os": "N at 1.88, N at 1.91, N at 1.95, N at 1.97 Å", "other_minima": [{"uncorrected_energy_over_this_in_hse06_ev": 0.46, "unpaired_electrons": 2}], "unpaired_electrons_tried_in_either_method": [0, 2, 4], "starts": {"HSE06": 2, "r²SCAN": 14}, "largest_force_ev_per_angstrom": 0.034, "relaxed_positions_of_atoms_that_moved_over_0.15_angstrom": {"N31": [6.91, 5.23, 4.08], "N39": [6.4, 5.25, 0.9], "N42": [8.59, 3.89, 1.46], "N46": [8.76, 6.95, 2.34], "Os112": [7.72, 5.38, 2.36]}}, {"charge": "−1", "unpaired_electrons": 1, "carriers": "on or beside the defect", "formation_energy_in_r2scan_ev": 8.53, "correction_included_in_hse06_ev": 0.02, "bonds_of_the_added_Os": "N at 1.96, N at 1.99, N at 1.99, N at 2.00 Å", "atoms_with_most_spin": [{"atom": "Os112", "spin": 0.65}], "other_minima": [{"uncorrected_energy_over_this_in_hse06_ev": 0.39, "unpaired_electrons": 1}, {"uncorrected_energy_over_this_in_hse06_ev": 0.52, "unpaired_electrons": 3}], "unpaired_electrons_tried_in_either_method": [1, 3, 5], "starts": {"HSE06": 3, "r²SCAN": 20}, "largest_force_ev_per_angstrom": 0.018, "relaxed_positions_of_atoms_that_moved_over_0.15_angstrom": {"N31": [6.93, 5.3, 4.19], "N33": [8.5, 4.98, 9.5], "N39": [6.4, 5.19, 0.77], "N42": [8.64, 3.9, 1.37], "N46": [8.69, 6.95, 2.37], "Si78": [8.56, 3.51, 10.37], "Os112": [7.6, 5.29, 2.35]}}, {"charge": "−2", "unpaired_electrons": 0, "carriers": "on or beside the defect", "lowest_of_the_charges_tried_at_fermi_levels": "above 2.41 eV", "formation_energy_in_r2scan_ev": 10.19, "correction_included_in_hse06_ev": 0.37, "bonds_of_the_added_Os": "N at 1.91, N at 1.92, N at 2.00, N at 2.26, Si at 2.27 Å", "other_minima": [{"uncorrected_energy_over_this_in_hse06_ev": 0.84, "unpaired_electrons": 2}], "unpaired_electrons_tried_in_either_method": [0, 2, 4], "starts": {"HSE06": 2, "r²SCAN": 22}, "largest_force_ev_per_angstrom": 0.016, "relaxed_positions_of_atoms_that_moved_over_0.15_angstrom": {"N9": [10.16, 7.89, 3.99], "N18": [9.38, 0.09, 9.47], "N24": [8.16, 9.81, 3.33], "N27": [6.15, 10.37, 1.52], "N31": [7.0, 5.25, 4.11], "N37": [8.3, 9.19, 0.28], "N39": [6.24, 5.21, 0.89], "N40": [5.44, 7.88, 1.9], "N45": [6.38, 7.37, 10.25], "N46": [8.1, 7.41, 1.79], "N51": [7.43, 1.76, 3.17], "N53": [7.65, 5.7, 6.83], "N55": [5.89, 4.94, 8.84], "N57": [9.7, 5.43, 5.0], "Si67": [8.44, 9.36, 9.26], "Si79": [7.77, 0.21, 2.4], "Si87": [5.25, 6.56, 0.89], "Si97": [9.45, 8.1, 0.89], "Si99": [8.12, 4.93, 5.41], "Si105": [9.75, 6.27, 3.47], "Si107": [6.86, 8.58, 1.12], "Os112": [7.85, 5.63, 2.42]}}]}